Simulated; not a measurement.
{"title": "The residual resistivity of TiSi2 (C54) with C between the sites, 2.9 for each 100 of all its sites", "composition, at.%": {"Ti": 32.4, "Si": 64.8, "C": 2.8}, "the perfect crystal": "TiSi2 (C54), Fddd (70)", "series": ["The residual resistivity of TiSi2 (C54) with C between the sites", "The residual resistivity of TiSi2 (C54) with defects, about 3 for each 100 of all the crystal's sites", "The residual resistivity of conductors with C between the sites, about 3 for each 100 of all the crystal's sites"], "method": "The Kubo–Greenwood formula, summed by our own script on the levels and velocities of plane-wave PAW DFT in VASP 6.6.1, in r²SCAN, PBEsol and LDA, all on structures that PBEsol relaxed at 520 eV on 2×2×2 k-points. Each method has one self-consistent run on each cell, on 8 other inequivalent k-points, at 400 eV, with a Gaussian smearing of 0.1 eV and the PBE PAW datasets C, Si and Ti_pv. The runs have no spin, and no moments were tried. A periodic cell conducts perfectly by itself, so each one's conductivity, as a mean over directions, was summed with an added scattering rate η of 0.1 to 0.5 eV (a Lorentzian's half width), and fitted to 1/(ρ + aη) + cη. The result is the cells' mean ρ, and the extrapolation is our own. The atoms are at rest, so it leaves out phonons, as well as grain boundaries, surfaces, spin–orbit coupling and localisation beyond the cell.", "structures found by": "Three supercells of different shapes each had 70 Ti and 140 Si sites. In each, 6 C atoms were put at random, but at least 2.45 Å apart, on images of one place. That place is the lowest that the learned potential PET-MAD found for a lone one, by relaxing it from 8 holes and points between neighbours. Each cell was shaken and relaxed on PET-MAD, and PBEsol then relaxed its atoms and its cell. The disorder is frozen in, and wasn't annealed. We didn't calculate whether the crystal would hold so much, or would hold it in this form, so a real film may instead have other defects, clusters or a second phase.", "our tests": "We compared about 680 of our results with about 3 defects for each 100 sites, in PBEsol, with the dilute limit by another method and program, which they needn't match exactly. In hosts with ample carriers, about 530 defects with no spin gave a median of 0.99 times that limit, with four fifths between 0.78 and 1.22 times, and all between 0.3 and 2.5. Another 70 weak scatterers, whose limit is under 5 µΩ·cm, gave 0.8 to 2.3 times, and 34 that were run with spin 0.2 to 1.9. In semimetals and other hosts with few carriers, 46 gave 0.1 to 3.3 times. That leaves out the cases that we call unresolved and ten whose guests lay in another place, and no larger amount was compared. The functionals share these errors, so their spread is no bound on them.", "lab check": "This method narrowly passed its lab check on crystals. r²SCAN (or PBEsol, for three with moments) was off by a factor of 1.32 on average, where our limit for passing is 1.35, against the measured residual resistivities of 21 crystals with 2 to 26% of vacancies or solutes. It gave 0.6 to 1.3 times the measured value, but 3.5 times for one nitride whose perfect crystal is unstable. It put in the right order all ten pairs that differ only in amount, and whose measured values differ by over 20%. None had interstitials or exchanged atoms, and none was of NiAl, TiN, Ru, Mo, Rh or Ir.", "results": {"r²SCAN": {"the residual resistivity, in µΩ·cm": 52.1, "the same from each cell alone, µΩ·cm": [57.9, 50.5, 47.8], "the same from η of 0.2 to 0.6 eV, µΩ·cm": 61.7, "the same for the perfect crystal, which should give zero, µΩ·cm": 1.1, "states at the Fermi level, per eV and atom": 0.29, "the perfect crystal's states there": 0.36}, "PBEsol": {"the residual resistivity, in µΩ·cm": 54.2, "the same from each cell alone, µΩ·cm": [59.2, 54.0, 49.3], "the same from η of 0.2 to 0.6 eV, µΩ·cm": 64.8, "the same for the perfect crystal, which should give zero, µΩ·cm": 1.4, "states at the Fermi level, per eV and atom": 0.31, "the perfect crystal's states there": 0.39}, "LDA": {"the residual resistivity, in µΩ·cm": 55.1, "the same from each cell alone, µΩ·cm": [60.1, 55.4, 49.9], "the same from η of 0.2 to 0.6 eV, µΩ·cm": 66.0, "the same for the perfect crystal, which should give zero, µΩ·cm": 1.4, "states at the Fermi level, per eV and atom": 0.31, "the perfect crystal's states there": 0.4}}, "the methods' range, as % of their mean": 6, "the resistivity over the number of defects for each 100 of all the sites, µΩ·cm": {"r²SCAN": 18, "PBEsol": 19, "LDA": 19}, "each element's rough share of the states at the Fermi level within the atoms' spheres, in r²SCAN, %": {"Ti": 82, "Si": 17, "C": 1}, "the relaxed cells, in PBEsol": {"density, g/cm³": 4.19, "the perfect crystal's density, g/cm³": 4.18, "swelling over the perfect crystal with as many sites, % by volume (unsure by 0.5 points or more)": 0.7, "a guest's mean number of host atoms within 1.25 times its distance from the second nearest": {"Si": 4.0, "Ti": 0.1}, "the largest principal strain of any cell against the perfect crystal, at equal volumes, % (unsure by up to 2 points)": 1.3, "rms move of the atoms from their sites, Å": 0.11, "shortest and typical distance from an atom of the first element to the nearest of the second, Å": {"C–C": [3.18, 4.56], "C–Ti": [2.36, 2.45], "C–Si": [1.87, 1.91], "Ti–Ti": [3.03, 3.15], "Ti–Si": [2.41, 2.54], "Si–Si": [2.38, 2.51]}}, "the first cell": {"vectors, Å": [[-4.734, -12.229, 4.322], [4.735, 4.068, 12.943], [-11.828, 8.145, 4.308]], "atoms, Å": [["C", -7.11, 4.07, 18.2], ["C", -8.27, -6.1, 9.83], ["C", -5.91, -2.05, 11.73], ["C", -3.58, -6.08, 11.74], ["C", 1.18, 2.03, 11.73], ["C", -1.14, -5.96, 16.03], ["Si", -15.32, -3.4, 10.88], ["Si", -3.59, -8.87, 6.49], ["Si", -14.16, -2.76, 12.96], ["Si", -2.35, -5.45, 8.53], ["Si", -3.54, -3.36, 6.43], ["Si", -3.55, -0.7, 6.47], ["Si", -2.38, -2.73, 8.62], ["Si", -2.33, 2.75, 8.67], ["Si", -1.19, 0.69, 6.48], ["Si", -1.19, 3.32, 6.47], ["Si", -0.01, 1.39, 8.57], ["Si", -4.78, -5.35, 13.15], ["Si", -3.65, -7.6, 10.56], ["Si", -3.48, -4.62, 10.51], ["Si", -2.27, -6.83, 13.07], ["Si", -2.37, -1.33, 12.92], ["Si", -1.15, -3.36, 10.75], ["Si", -1.22, -0.73, 10.77], ["Si", 0.02, -2.71, 12.91], ["Si", -0.04, 2.77, 13.15], ["Si", 1.09, 0.53, 10.55], ["Si", 1.24, 3.56, 10.59], ["Si", 2.42, 1.31, 13.14], ["Si", -2.39, -5.43, 17.49], ["Si", -1.13, -7.61, 15.06], ["Si", -1.05, -4.55, 14.8], ["Si", -4.72, -10.95, 4.52], ["Si", -4.72, -5.45, 4.26], ["Si", 1.22, -3.33, 15.08], ["Si", 1.19, -0.71, 15.08], ["Si", -2.36, -6.86, 4.31], ["Si", -2.36, -1.34, 4.36], ["Si", -1.11, -3.4, 2.25], ["Si", -1.18, -0.74, 2.21], ["Si", -11.81, 5.4, 8.65], ["Si", -4.74, -9.48, 8.65], ["Si", -5.93, 0.71, 6.47], ["Si", -5.92, 3.37, 6.5], ["Si", -4.73, 1.33, 8.63], ["Si", -9.46, -5.46, 13.04], ["Si", -3.45, 4.63, 6.7], ["Si", -8.39, -4.62, 11.04], ["Si", -2.34, 5.46, 8.69], ["Si", -7.14, -1.31, 13.14], ["Si", -6.0, -3.56, 10.56], ["Si", -5.82, -0.53, 10.56], ["Si", -4.66, -2.81, 13.1], ["Si", -4.71, 2.7, 12.93], ["Si", -3.5, 0.72, 10.78], ["Si", -3.52, 3.37, 10.81], ["Si", -2.37, 1.3, 12.95], ["Si", -2.38, 6.79, 13.01], ["Si", -1.14, 4.8, 10.82], ["Si", -5.96, -4.78, 15.25], ["Si", 0.01, 5.35, 12.99], ["Si", -4.74, -1.33, 17.26], ["Si", -3.48, -3.39, 15.17], ["Si", -3.55, -0.75, 15.09], ["Si", -2.31, -2.78, 17.23], ["Si", -7.15, -1.34, 4.33], ["Si", -1.17, 0.71, 15.1], ["Si", -1.25, 3.37, 15.2], ["Si", -4.76, -2.76, 4.33], ["Si", -4.75, 2.75, 4.38], ["Si", -3.54, 0.71, 2.23], ["Si", -8.33, -8.87, 6.59], ["Si", -2.39, 1.34, 4.37], ["Si", -7.05, -5.39, 8.42], ["Si", -5.93, -7.47, 6.45], ["Si", -5.88, -4.8, 6.33], ["Si", -4.75, -6.79, 8.56], ["Si", -4.74, -1.38, 8.56], ["Si", -8.27, 4.78, 6.47], ["Si", -13.0, -4.8, 10.8], ["Si", -7.09, 5.39, 8.61], ["Si", -11.81, -1.34, 12.95], ["Si", -10.65, -3.37, 10.79], ["Si", -10.61, -0.73, 10.82], ["Si", -9.46, -2.75, 12.96], ["Si", -9.45, 2.74, 12.89], ["Si", -8.26, 0.69, 10.79], ["Si", -8.28, 3.36, 10.76], ["Si", -7.07, 1.28, 12.92], ["Si", -7.09, 6.81, 12.92], ["Si", -5.9, 4.79, 10.79], ["Si", -5.91, 7.45, 10.81], ["Si", -4.72, 5.37, 12.94], ["Si", -9.49, -1.35, 17.29], ["Si", -8.29, -3.37, 15.13], ["Si", -8.35, -0.71, 15.19], ["Si", -7.13, -2.75, 17.28], ["Si", -7.02, 2.56, 17.02], ["Si", -5.91, 0.67, 15.09], ["Si", -5.9, 3.38, 15.03], ["Si", -4.73, 1.31, 17.25], ["Si", -9.48, 2.74, 4.3], ["Si", -3.56, 4.77, 15.12], ["Si", -3.56, 7.44, 15.12], ["Si", -7.13, 1.32, 4.33], ["Si", -11.83, -5.4, 8.65], ["Si", -10.72, -7.47, 6.41], ["Si", -10.65, -4.78, 6.48], ["Si", -9.53, -6.86, 8.45], ["Si", -9.47, -1.36, 8.65], ["Si", -8.33, -3.39, 6.45], ["Si", -8.32, -0.74, 6.46], ["Si", -7.13, -2.76, 8.57], ["Si", -7.1, 2.74, 8.63], ["Si", -13.02, 0.71, 10.79], ["Si", -1.17, -4.78, 6.43], ["Si", -11.83, 1.32, 12.93], ["Si", 0.0, -1.33, 8.6], ["Si", -10.63, 4.76, 10.77], ["Si", -10.64, 7.42, 10.76], ["Si", -9.47, 5.39, 12.9], ["Si", 2.37, 2.76, 8.56], ["Si", -8.26, 8.86, 10.76], ["Si", -13.01, -0.72, 15.06], ["Si", -7.11, 9.47, 12.95], ["Si", 0.05, -5.44, 12.84], ["Si", -10.66, 0.71, 15.07], ["Si", -10.62, 3.37, 15.05], ["Si", -9.47, 1.32, 17.24], ["Si", -9.48, 6.87, 17.21], ["Si", -8.29, 4.74, 15.01], ["Si", -8.29, 7.44, 15.05], ["Si", -7.2, 5.57, 17.02], ["Si", -7.1, 10.9, 17.25], ["Si", -5.93, 8.86, 15.1], ["Si", -10.66, -0.73, 19.42], ["Si", -9.47, 5.39, 4.32], ["Si", -14.26, -1.36, 8.72], ["Si", -8.3, 0.73, 19.41], ["Si", -13.09, -0.75, 6.65], ["Si", -11.82, -2.78, 8.63], ["Si", -11.83, 2.72, 8.61], ["Si", -10.61, 0.73, 6.65], ["Si", -10.65, 3.33, 6.45], ["Si", -9.41, 1.32, 8.71], ["Si", -9.45, 6.81, 8.62], ["Ti", -1.26, -6.11, 10.75], ["Ti", -2.35, -8.16, 8.59], ["Ti", -1.1, 2.04, 10.82], ["Ti", -2.37, 0.0, 8.62], ["Ti", -3.44, -6.1, 15.24], ["Ti", 0.03, 4.17, 8.56], ["Ti", -1.18, -2.02, 15.07], ["Ti", -2.44, -4.14, 12.83], ["Ti", -3.55, -2.04, 2.27], ["Ti", 0.03, 0.07, 12.9], ["Ti", -5.92, -10.23, 6.6], ["Ti", 2.34, 4.01, 12.99], ["Ti", -3.57, -6.12, 6.42], ["Ti", -4.76, -8.25, 4.27], ["Ti", -1.18, -2.05, 6.48], ["Ti", -2.37, -4.09, 4.31], ["Ti", 1.19, 2.04, 6.44], ["Ti", 0.0, 0.01, 4.34], ["Ti", -3.51, 6.11, 10.84], ["Ti", -4.73, 4.06, 8.68], ["Ti", -5.9, -2.08, 15.19], ["Ti", -7.01, -4.02, 12.99], ["Ti", -3.55, 2.01, 15.1], ["Ti", -4.75, -0.09, 12.9], ["Ti", -1.17, 6.1, 15.15], ["Ti", -2.33, 4.04, 12.96], ["Ti", -8.28, -6.14, 6.37], ["Ti", -4.69, -4.1, 17.3], ["Ti", -5.95, -2.05, 6.44], ["Ti", -7.12, -4.08, 4.28], ["Ti", -3.55, 2.04, 6.51], ["Ti", -4.75, -0.01, 4.35], ["Ti", -5.91, -6.14, 10.79], ["Ti", -7.13, -8.07, 8.68], ["Ti", -3.62, -2.04, 10.79], ["Ti", -4.77, -4.09, 8.51], ["Ti", -10.64, -2.04, 15.11], ["Ti", -11.8, -4.09, 12.95], ["Ti", -8.3, 2.01, 15.03], ["Ti", -9.43, -0.02, 12.95], ["Ti", -5.9, 6.11, 15.04], ["Ti", -7.09, 4.06, 12.89], ["Ti", -8.29, -2.04, 19.44], ["Ti", -4.73, 8.13, 12.96], ["Ti", -10.71, -1.97, 6.44], ["Ti", -7.11, -0.01, 17.28], ["Ti", -8.31, 2.02, 6.48], ["Ti", -4.83, 4.06, 17.27], ["Ti", -5.83, 6.11, 6.47], ["Ti", -7.09, 4.08, 4.32], ["Ti", -8.18, -2.05, 10.81], ["Ti", -9.42, -4.18, 8.66], ["Ti", -5.9, 2.04, 10.79], ["Ti", -7.13, -0.02, 8.58], ["Ti", 1.18, -2.05, 10.76], ["Ti", -0.01, -4.08, 8.6], ["Ti", -8.37, 10.18, 15.11], ["Ti", -9.45, 8.14, 12.87], ["Ti", -10.7, 2.05, 19.43], ["Ti", -11.84, 0.01, 17.21], ["Ti", -12.99, 1.96, 6.42], ["Ti", -9.4, 4.07, 17.24], ["Ti", -10.64, 6.11, 6.47], ["Ti", -7.12, 8.15, 17.25], ["Ti", -13.0, -2.05, 10.8], ["Ti", -14.22, -4.08, 8.64], ["Ti", -10.65, 2.02, 10.78], ["Ti", -11.83, -0.03, 8.73], ["Ti", -8.27, 6.11, 10.77], ["Ti", -9.46, 4.05, 8.61]]}, "run_times": ["relaxations with the learned potential PET-MAD, and not DFT, 5 runs (55 to 216 atoms): 32 to 77 s each on 4 vCPUs (AMD EPYC, Intel Xeon).", "PBEsol relaxation, in VASP, 4 runs (210 to 216 atoms): 850 to 3,630 s each on 32 vCPUs (AMD EPYC).", "r²SCAN single point with optical matrix elements, in VASP, 6 runs (210 to 216 atoms): 1,376 to 4,600 s each on 32 vCPUs (AMD EPYC, Intel Xeon).", "PBEsol single point with optical matrix elements, in VASP, 6 runs (210 to 216 atoms): 994 to 2,697 s each on 32 vCPUs (AMD EPYC, Intel Xeon).", "LDA single point with optical matrix elements, in VASP, 6 runs (210 to 216 atoms): 929 to 2,367 s each on 32 vCPUs (AMD EPYC, Intel Xeon)."]}